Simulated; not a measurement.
{"formula": "LaGdO3", "space_group": "P-3m1", "property": "random alloy", "of": {"alloy": "(La1-xGdx)2O3", "x": 0.5}, "method": {"name": "r²SCAN on a special quasirandom cell of 60 atoms, at 0 K and without the entropy of mixing; the gap is HSE06's without spin–orbit coupling, from that cell's highest filled level to its lowest empty one", "program": "The DFT code, and icet 4.0 for the arrangement"}, "notes": ["The gap is that of one small arrangement, whose outermost levels may lie on a few atoms, so it can differ in a larger cell.", "r²SCAN can choose the wrong magnetic order for an end member, or give one to a crystal that really has none.", "The distances are means over each shared site's 7 nearest atoms.", "The formation energy is relative to double hcp La, ferromagnetic hcp Gd and O₂ molecules."], "values": {"band_gap_eV": 5.39, "mixing_energy_meV_per_atom": 12.1, "interaction_parameter_eV_per_shared_site": 0.121, "formation_energy_eV_per_atom": -3.675, "net_spin_moment_μB_per_atom": null, "mean_sizes_of_spin_moments_in_atomic_spheres_μB": {"Gd": 6.84}, "density_g_per_cm3": 7.46, "volume_Å3_per_atom": 15.32, "volume_above_vegards_law_percent": 0.2, "mean_nearest_neighbour_distances_Å": {"La–O": 2.51, "Gd–O": 2.44}}, "structure": {"cell": {"a": 3.837, "c": 6.009}, "sites": [[{"La": 0.5, "Gd": 0.5}, "2d", "1/3", "2/3", 0.2472], ["O", "1a", 0, 0, 0], ["O", "2d", "1/3", "2/3", 0.6467]], "relaxed_in": "r²SCAN", "starting_structure": "one between the relaxed La2O3 and Gd2O3, both begun in the structure of La2O3, which is a calculated one from the Materials Project"}, "ground_state": {"method": "r²SCAN", "program": "dft", "energy_above_hull_meV_per_atom": 27}, "notes_on_the_results": {"notes": ["Among measured and predicted phases the hull is of Gd2O3 (Ia-3) and La2O3 (P-3m1), and lies 15 meV per atom below the end members in this structure, from which the mixing energy is taken.", "The cell's spins were started in the antiferromagnetic order that was found for Gd2O3. No other start was tried, so a lower state may exist, and a real alloy's spins may be disordered. The mixing energy is taken from each end member's own lowest state, which for La2O3 has no moments.", "The cell's net moment of 0.23 μB per atom doesn't count as a value, since it depends on how this one arrangement shares the atoms between the two directions of spin.", "The structure is the supercell's average, in La2O3's symmetry, and the atoms lie up to 0.22 Å from its sites. A learned potential took the relaxation's first steps, and DFT finished it.", "Another structure of this formula, one built by analogy with a form of GdErO₃, in space group C2, lies 10 meV per atom below the crystal. That structure has a formation energy of −3.685 eV per atom and 17.1 Å³ per atom, and is listed with 40 atoms in its primitive cell. On its own mesh of k-points, that structure's gap is 3.6 eV in r²SCAN (a full calculation may find another magnetic order, and a gap that differs by about 1 eV)."], "on_the_method": {"known_error": "In our tests on crystals other than halides to which it gave 4 to 6 eV, HSE06 missed 14 measured band gaps by 0.4 eV on average, nearly always too narrow, and 28 edges of absorption by as much, either way."}}, "run_times": {"this_property": ["r²SCAN single point, 14 runs: from 3 s (5 atoms, 108 k-points, spin-polarised, light settings) to 52 s (10 atoms, 72 k-points, spin-polarised, light settings) on 4 vCPUs, summing to 3.5 min.", "r²SCAN single point, 2 runs (spin-polarised): 11 s (10 atoms, 400 k-points) and 14 min (60 atoms, 48 k-points) on 16 vCPUs (AMD EPYC).", "r²SCAN relaxation, 2 runs (5 atoms, 144 k-points): 13 s (spin-polarised, 5 steps) and 19 s (8 steps) on 4 vCPUs.", "r²SCAN relaxation (60 atoms, 12 k-points, spin-polarised, 7 steps): 9.0 min on 16 vCPUs (AMD EPYC).", "r²SCAN single point with band energies, 4 runs (5 atoms, 144 k-points): from 2 s (bands at 21 k-points) to 4 s (bands at 101 k-points) on 4 vCPUs (AMD EPYC), summing to 12 s.", "r²SCAN single point with band energies, 5 runs (spin-polarised): from 12 s (10 atoms, 400 k-points, bands at 13 k-points) to 24 min (60 atoms, 48 k-points, bands at 77 k-points) on 16 vCPUs (AMD EPYC), summing to 56 min.", "The learned potential PET-OMat, first guess at the structure, which DFT may not use (5 atoms): 7 s on 4 vCPUs (Intel Xeon).", "The learned potential PET-OMat, relaxations of the shaken end members, with the choice of their supercell (60 atoms): 16 s on 4 vCPUs (AMD EPYC).", "icet and the learned potential PET-OMat, search for a special quasirandom structure, and its relaxation to start DFT from (60 atoms): 24 s on 4 vCPUs (AMD EPYC).", "HSE06 single point with band energies (60 atoms, 8 k-points, bands at 3 k-points, spin-polarised): 66 min on 32 vCPUs (Intel Xeon).", "Together these used 57 vCPU-hours.", "Its runs, timed or not, include those on its pure end members."]}}